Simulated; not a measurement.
{"formula": "TmMn4Al8", "space_group": "I4/mmm", "property": "Bader charges", "method": {"name": "r²SCAN, with Bader's analysis of the density", "program": "our DFT code", "known_error": "In our tests on ten compounds of lanthanides with 4f in the core, our DFT code's charge on the lanthanide was 0.03 to 0.08 e higher than VASP's, and no other element's differed by more."}, "notes": ["Sites are numbered by element in the order of the structure's list, and are given only where an element's atoms differ by 0.05 e or more.", "A Bader charge is not an oxidation state: in a salt it's usually smaller, and in an alloy it also counts how the atoms share the space.", "Our own script averages the atoms' charges, and gives any maximum of the density on a bond between two like atoms of a non-metal or metalloid to those atoms.", "Electrons between the atoms, as in an electride, count as an atom's unless the density has a maximum there.", "The remaining notes are on the crystal's structure and ground state.", "Tm is calculated as trivalent, with its 4f electrons held in the core, so their moment and levels are left out. Its PAW file is pslibrary's, regenerated with an added f projector that was set by agreement with VASP.", "A non-collinear magnetic order, of which none was calculated, may be lower.", "r²SCAN can give a metal moments that are too large, or that the real one lacks, and can choose the wrong order."], "caution": "The crystal's structure or ground state is in some doubt; see the notes after the results.", "values": {"mean_charges_e": {"Tm": 1.49, "Mn": -1.27, "Al": 0.45}, "charges_of_unlike_sites_e": {"Al1": 0.37, "Al2": 0.53}, "mean_basin_volumes_Å3": {"Tm": 15.8, "Mn": 18.6, "Al": 13.6}}, "structure": {"cell": {"a": 8.854, "c": 5.073}, "sites": [["Tm", "2a", 0, 0, 0], ["Mn", "8f", 0.25, 0.25, 0.25], ["Al", "8i", 0.3411, 0, 0], ["Al", "8j", 0.2798, 0.5, 0]], "relaxed_in": "r²SCAN", "starting_structure": "a calculated one from the Materials Project"}, "ground_state": {"method": "r²SCAN", "program": "our DFT code", "energy_above_hull_meV_per_atom": 0, "magnetic_order_without_4f_moments": "antiferromagnetic"}, "notes_on_the_results": {"notes": ["The remaining notes are on the crystal's structure and ground state.", "Against the structure on which the magnetic orders were first compared, the lowest one's relaxation strains the crystal by up to 2.4% and shifts atoms by up to 0.04 Å."]}, "run_times": {"this_property": ["Our DFT code, r²SCAN single point with Bader charges (26 atoms, 250 k-points, spin-polarised): 46 s on 16 vCPUs (AMD EPYC)."]}}